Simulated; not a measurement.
{"formula": "MnAlF5", "space_group": "C2/c", "property": "effective masses", "method": {"name": "r²SCAN+U without spin–orbit coupling or phonons, as the bare bands' conductivity masses, averaged over each edge's carriers at 300 K", "program": "The DFT code and BoltzTraP2 26.3.1"}, "notes": ["A carrier's mass is the harmonic mean over directions.", "The distance to the next band is the least at one k-point, among the states within 0.1 eV of the edge.", "The moments are held in their order, which a real crystal may have lost at 300 K. Another order, even of nearly the same energy, can halve or double a heavy mass.", "Values are capped at 50 mₑ. A heavier mass is only rough, and the interpolation's noise can make it far too light.", "These masses can depend strongly on the U, and with the same U two codes differed by a quarter in one of our tests. Real carriers in such a crystal may hop as small polarons, which are left out.", "Coordinates of k are in the reciprocal axes of the conventional cell.", "The remaining notes are on the crystal's structure and ground state.", "In our tests on five chlorides and bromides, the gap in r²SCAN with a U was up to 1.5 eV too narrow. We have tested no fluoride, whose gap may be several eV too narrow.", "r²SCAN+U can choose the wrong magnetic order, or give one to a crystal that really has none."], "caution": "Some of these results are doubtful; see the notes after them.", "structure": {"cell": {"a": 8.4, "b": 6.174, "c": 7.171, "beta": 115.35}, "sites": [["Mn", "4e", 0, 0.4671, 0.25], ["Al", "4a", 0, 0, 0], ["F", "4e", 0, 0.0544, 0.25], ["F", "8f", 0.015, 0.2905, 0.9776], ["F", "8f", 0.2327, 0.0234, 0.6198]], "relaxed_in": "r²SCAN+U (U = 1.7 eV on Mn)", "starting_structure": "a calculated one from the Open Quantum Materials Database"}, "values": {"electron_mass_mₑ": 0.59, "electron_masses_by_direction_mₑ": {"at 2° from the normal to the bc plane": 0.64, "across that direction": 0.57}, "electron_density_of_states_mass_mₑ": 0.59, "effective_density_of_conduction_states_at_300_K_per_cm3": 1.1e+19, "conduction_bottom_at": "Γ", "distance_to_the_next_conduction_band_of_its_spin_eV": 0.81, "hole_mass_mₑ": 18, "hole_masses_by_direction_mₑ": {"at 5° from a": 10, "along b": 19, "at 5° from the normal to the ab plane": "over 50"}, "hole_density_of_states_mass_mₑ": 13, "effective_density_of_valence_states_at_300_K_per_cm3": 1.2e+21, "valence_top_at": "zone-boundary point k = (0, 0, 0.5)", "distance_to_the_next_valence_band_of_its_spin_eV": 0.65}, "ground_state": {"method": "r²SCAN+U", "program": "dft", "energy_above_hull_meV_per_atom": 13, "magnetic_order": "antiferromagnetic"}, "notes_on_the_results": {"notes": ["Holes, whose edge lies at the zone-boundary point k = (0, 0, 0.5): 10.2 mₑ at 5° from a, 19.2 along b and 65 at 5° from the normal to the ab plane, with a harmonic mean of 18.1. Their density-of-states mass, with all bands and valleys, is 13.0 mₑ. At the edge's own wavevector, the next band of its spin lies 0.77 eV lower. Among the states within 0.1 eV of the edge, that vertical distance falls to about 0.65 eV."], "on_the_method": {"known_error": "We have no test on magnets or on bands as narrow as its holes', whose masses depend strongly on the functional and the U, and whose real carriers often hop as small polarons."}}, "run_times": {"this_property": ["r²SCAN+U single point with band energies, 5 runs (14 atoms, 245 k-points, spin-polarised): from 21 s (bands at 93 k-points) to 39 s (bands at 320 k-points) on 16 vCPUs (AMD EPYC), summing to 2.4 min.", "BoltzTraP2, band interpolation and Boltzmann transport (14 atoms, 4 bands, 366 irreducible k-points): 6 s on 4 vCPUs (Intel Xeon).", "Together these used 39 vCPU-minutes."]}}